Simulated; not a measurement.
{"material": "amorphous Si₅₂Al₃₀B₁₀Ba₈ oxide", "family": "silicate glasses and oxynitrides", "design": {"base": "Si", "second": "Ba", "second_percent": 8, "third": "B", "third_percent": 10, "fourth": "Al", "fourth_percent": 30, "nitrogen": 0}, "nominal_atomic_percent": {"Al": 11.03, "B": 3.68, "Ba": 2.94, "O": 63.24, "Si": 19.12}, "method": "One cell of this glass, which learned potentials quenched from the melt and DFT then relaxed. One cell's values scatter about the glass's. Springs kept the hot anions from pairing. So fast a quench leaves more disorder than a real glass has, and the composition may really crystallise or unmix. VASP then calculated the cells in r²SCAN+rVV10 at one k-point, without spin. A cell counts as relaxed if no force is over 0.15 eV/Å. A learned potential proposes how the ions follow a strain or a field, and directions in which it slides are pinned. That can leave one cell's modulus a fifth too high. The moduli are Voigt's averages, an upper bound. Neighbours are counted within 1.32 times the cation's usual distance to its three nearest anions, and their means are over the cations. The mean bond length averages each kind of bond's median. The formation energy is from the elements' crystals and molecules, whose runs had their own cutoff and k-meshes, with no correction. The electrons' responses are plain r²SCAN's. The spectrum is of independent electrons on a finer mesh, with the empty bands raised by HSE06's shift. Tauc's line is fitted where α is 30,000 to 200,000 per cm, and no gap is given where it ends well below the cells' lowest transitions. The index is at 633 nm, from ε∞ in a finite field, with that spectrum's dispersion.", "check_against_measurements": {"summary": "Against measurements on dense films and bulk glasses of oxides and oxynitrides, this method's mean error, and its root-mean-square error in a change, were: density 1% low and 5% (45 cases); Young's modulus 18% low and 21% (29 cases); index 1% high and 3% (34 cases); dielectric constant κ 3% low and 37% (76 cases); Tauc gap 13% low and 23% (31 cases, and 1 with no value). Over amorphous materials of all sorts, they were 1% high and 2% for 50 bond lengths, and 1% high and 13% for 53 coordination numbers. No formation energy or thermal conductivity was compared.", "properties": {"density": {"bar": "met", "least_change_taken_as_resolved": "12%"}, "Young's modulus": {"bar": "missed, with an error in a change of 21% (23% among films), against a bar of 11% and 64% for predicting no change", "least_change_taken_as_resolved": "26%"}, "refractive index": {"bar": "missed, with an error in a change of 4.1% among films, against a bar of 3.5% and 19% for predicting no change", "least_change_taken_as_resolved": "7%"}, "dielectric constant κ": {"bar": "missed, with an error in a change of 37% (45% among films), against a bar of 15% and 90% for predicting no change", "least_change_taken_as_resolved": "57%"}, "Tauc gap": {"bar": "missed, with an error in a change of 23%, against a bar of 9% and 39% for predicting no change", "least_change_taken_as_resolved": "26%"}, "mean bond length": {"bar": "missed, with an error in a change of 2.7% among films, against a bar of 2% and 22% for predicting no change", "least_change_taken_as_resolved": "4%"}, "mean coordination number": {"bar": "missed, with an error in a change of 13% (15% among films), against a bar of 10% and 69% for predicting no change", "least_change_taken_as_resolved": "17%"}}}, "atoms_in_the_cell": {"Al": 11, "B": 3, "Ba": 3, "O": 62, "Si": 19}, "density_g_per_cm3": 2.901, "youngs_modulus_gpa": 83.864, "mean_coordination": 4.306, "mean_bond_length_angstrom": 1.832, "formation_energy_ev_per_atom": -3.026, "static_dielectric_constant": 6.067, "refractive_index": 1.577, "tauc_gap_ev": 6.446, "bulk_modulus_gpa": 63.238, "shear_modulus_gpa": 32.786, "electronic_dielectric_constant": 2.453, "hse06_gap_between_levels_at_gamma_ev": 5.702, "failures": [], "structure_from_the_learned_potential": {"cubic_cell_side_angstrom": 10.923, "positions_angstrom": {"Al": [[5.87, 0.991, 6.419], [9.806, 4.182, 8.772], [5.64, 1.511, 1.27], [10.694, 9.599, 2.569], [7.224, 3.055, 9.826], [0.277, 10.506, 10.72], [10.268, 6.866, 7.089], [1.608, 9.067, 6.521], [2.254, 8.758, 0.458], [3.694, 2.304, 5.127], [9.028, 5.303, 3.45]], "B": [[9.397, 6.787, 9.616], [2.409, 4.385, 6.024], [6.008, 2.575, 3.721]], "Ba": [[1.64, 4.053, 2.868], [7.224, 7.935, 1.851], [8.929, 1.218, 3.561]], "O": [[10.008, 2.614, 6.327], [5.247, 1.717, 4.5], [8.37, 3.042, 8.355], [6.607, 2.101, 2.594], [2.738, 9.302, 7.843], [4.804, 6.128, 4.268], [10.639, 6.105, 3.59], [4.406, 2.701, 1.052], [3.266, 4.891, 0.181], [8.342, 9.263, 7.977], [1.983, 10.17, 10.18], [0.656, 7.431, 5.949], [6.998, 9.912, 10.148], [9.006, 9.774, 2.365], [10.783, 3.879, 0.739], [4.351, 1.987, 6.802], [5.302, 10.773, 1.589], [2.339, 3.491, 7.185], [2.232, 1.726, 4.404], [7.517, 1.677, 6.022], [0.987, 4.327, 5.385], [9.299, 3.584, 2.739], [8.837, 5.676, 1.597], [6.341, 8.097, 5.843], [10.304, 7.333, 8.775], [3.633, 8.759, 1.483], [5.303, 6.656, 10.685], [9.196, 5.468, 9.763], [6.357, 1.516, 10.494], [0.109, 3.075, 9.233], [6.66, 6.901, 8.284], [8.677, 7.093, 6.486], [3.315, 3.958, 4.968], [0.567, 8.552, 3.639], [10.372, 5.046, 7.326], [1.918, 10.238, 5.329], [4.157, 5.866, 8.785], [3.047, 10.728, 2.993], [2.513, 7.314, 10.484], [6.158, 3.854, 4.108], [5.16, 9.134, 3.645], [6.439, 0.745, 8.101], [7.406, 6.103, 3.713], [3.702, 8.085, 5.591], [6.325, 4.459, 9.459], [0.064, 9.566, 7.239], [2.472, 1.016, 8.327], [8.524, 7.709, 10.302], [4.475, 10.602, 9.521], [0.605, 9.27, 1.01], [5.156, 10.391, 5.981], [2.251, 6.567, 3.954], [9.178, 4.632, 5.076], [6.525, 5.512, 6.147], [9.803, 9.996, 9.683], [8.308, 3.264, 0.219], [9.358, 0.708, 7.725], [0.429, 0.223, 3.225], [2.004, 2.636, 0.211], [10.813, 1.191, 0.203], [3.906, 2.927, 9.324], [2.823, 5.731, 6.339]], "Si": [[9.209, 4.158, 1.206], [3.457, 3.292, 10.839], [6.016, 0.182, 9.513], [10.409, 4.146, 5.921], [5.752, 5.924, 9.215], [0.43, 2.657, 10.733], [2.965, 10.483, 8.867], [0.728, 7.125, 4.264], [6.231, 5.393, 4.556], [3.225, 2.414, 7.943], [4.277, 9.868, 2.448], [3.451, 6.525, 5.088], [3.688, 6.268, 10.31], [1.852, 0.203, 4.022], [7.109, 6.939, 6.693], [8.694, 2.011, 7.076], [9.736, 10.124, 7.948], [8.295, 9.136, 9.591], [5.083, 8.964, 5.298]]}}, "structure_relaxed_by_dft": {"cubic_cell_side_angstrom": 10.907, "positions_angstrom": {"Al": [[5.857, 1.009, 6.403], [9.798, 4.171, 8.759], [5.651, 1.509, 1.27], [10.659, 9.581, 2.55], [7.216, 3.049, 9.81], [0.271, 10.483, 10.712], [10.274, 6.858, 7.095], [1.613, 9.049, 6.513], [2.242, 8.74, 0.452], [3.679, 2.301, 5.125], [9.017, 5.283, 3.448]], "B": [[9.396, 6.775, 9.62], [2.402, 4.388, 6.012], [6.002, 2.579, 3.719]], "Ba": [[1.648, 4.066, 2.851], [7.187, 7.895, 1.834], [8.899, 1.186, 3.569]], "O": [[10.012, 2.608, 6.329], [5.235, 1.725, 4.5], [8.365, 3.034, 8.346], [6.612, 2.101, 2.595], [2.74, 9.289, 7.83], [4.802, 6.127, 4.257], [10.631, 6.065, 3.596], [4.409, 2.692, 1.065], [3.265, 4.88, 0.184], [8.323, 9.232, 7.97], [1.97, 10.149, 10.163], [0.669, 7.416, 5.949], [6.974, 9.896, 10.13], [8.973, 9.763, 2.33], [10.775, 3.873, 0.737], [4.34, 1.991, 6.798], [5.306, 10.757, 1.583], [2.328, 3.495, 7.177], [2.208, 1.73, 4.415], [7.501, 1.696, 6.004], [0.988, 4.331, 5.373], [9.297, 3.566, 2.742], [8.827, 5.661, 1.598], [6.348, 8.098, 5.826], [10.306, 7.327, 8.78], [3.618, 8.749, 1.483], [5.294, 6.649, 10.666], [9.196, 5.453, 9.758], [6.349, 1.518, 10.478], [0.119, 3.065, 9.213], [6.658, 6.91, 8.276], [8.687, 7.085, 6.48], [3.315, 3.959, 4.953], [0.508, 8.531, 3.64], [10.364, 5.041, 7.319], [1.902, 10.207, 5.306], [4.152, 5.857, 8.76], [3.053, 10.736, 2.991], [2.498, 7.296, 10.466], [6.151, 3.857, 4.101], [5.16, 9.126, 3.637], [6.428, 0.758, 8.084], [7.409, 6.102, 3.717], [3.701, 8.085, 5.583], [6.326, 4.457, 9.442], [0.066, 9.542, 7.228], [2.453, 1.022, 8.322], [8.514, 7.696, 10.306], [4.461, 10.596, 9.512], [0.596, 9.235, 1.007], [5.15, 10.391, 5.973], [2.248, 6.579, 3.94], [9.151, 4.611, 5.077], [6.518, 5.512, 6.147], [9.78, 9.984, 9.672], [8.296, 3.247, 0.221], [9.332, 0.691, 7.688], [0.426, 0.213, 3.2], [2.008, 2.618, 0.213], [10.793, 1.185, 0.207], [3.909, 2.923, 9.315], [2.823, 5.736, 6.327]], "Si": [[9.199, 4.14, 1.206], [3.459, 3.28, 10.832], [6.004, 0.19, 9.498], [10.395, 4.142, 5.913], [5.749, 5.921, 9.196], [0.433, 2.646, 10.718], [2.954, 10.473, 8.857], [0.717, 7.111, 4.264], [6.229, 5.391, 4.553], [3.213, 2.417, 7.938], [4.272, 9.86, 2.441], [3.449, 6.53, 5.073], [3.68, 6.255, 10.288], [1.841, 0.207, 4.011], [7.115, 6.943, 6.685], [8.683, 2.011, 7.062], [9.717, 10.098, 7.934], [8.276, 9.12, 9.589], [5.083, 8.964, 5.29]]}}, "run_times": ["melt and quench on the learned potential PET-MAD-S 1.6 (with VASP's single points, to correct its pressure), 6 runs (98 to 103 atoms): 4,525 to 13,318 s each on 4 vCPUs (AMD EPYC, Intel Xeon).", "r²SCAN+rVV10 relaxation in VASP, 6 runs (98 to 103 atoms): 384 to 1,438 s each on 16 vCPUs (AMD EPYC).", "r²SCAN response to a field in VASP, 4 runs (98 to 103 atoms): 1,039 to 2,232 s each on 16 vCPUs (AMD EPYC, Intel Xeon).", "r²SCAN+rVV10 force constants in VASP, 4 runs (98 to 103 atoms): 396 to 700 s each on 16 vCPUs (AMD EPYC, Intel Xeon).", "r²SCAN+rVV10 elastic constants in VASP, 6 runs (98 to 103 atoms): 959 to 1,505 s each on 16 vCPUs (AMD EPYC, Intel Xeon).", "HSE06 levels in VASP, 4 runs (98 to 103 atoms): 133 to 305 s each on 16 vCPUs (AMD EPYC, Intel Xeon).", "r²SCAN optical spectrum in VASP, 4 runs (98 to 103 atoms): 507 to 949 s each on 16 vCPUs (AMD EPYC, Intel Xeon).", "r²SCAN response to a field in VASP (again, by damped steps, as the Born charges had missed their sum rule), 2 runs (98 to 103 atoms): 1,783 to 2,936 s each on 16 vCPUs (AMD EPYC, Intel Xeon)."]}